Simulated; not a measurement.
{"material": "amorphous Sr₀.₆Zn₀.₄O₁ on monolayer MoSe₂", "family": "amorphous insulators on monolayer channels", "design": {"channel": "MoSe2", "host": "Sr", "guest": "Zn", "share": 0.4, "nitrogen": 0}, "what": "one periodic stack of amorphous Sr₀.₆Zn₀.₄O₁ and monolayer MoSe₂, with two interfaces", "formula": "Mo12Sr40Zn27H8O71Se24", "method": "A stack is periodic, with one perfect trigonal prismatic sheet of 12 formula units between the two faces of a film of the insulator. The film was melted and quenched alone by the learned potential PET-MAD, with every mass set to 25 u, and four hydrogens on each face, which extra anions balance (two H₂O in an oxide). Restraints kept it within 21 Å, the anions apart, and each hydrogen on an anion near its face. That potential, with D3's dispersion, laid the sheet on the film and set the stack's height. Then r²SCAN+rVV10 relaxed its atoms for up to about eight steps at Γ, and r²SCAN at one other k-point lined up the sheet and the film's middle by the potentials at their atoms. The insulator's edges are medians over 6 cells of the glass alone, which PET-MAD quenched and r²SCAN relaxed. They are from PBE0 with 1/ε∞ of exact exchange, in one snapshot of PET-MAD's zero-point and 300 K vibrations. The sheet is cut from the 2H crystal, as r²SCAN+rVV10 relaxes that. Its edges are the free sheet's in HSE06, each moved as spin–orbit coupling moves r²SCAN's. The code is our DFT code, but for the crystal, the spin–orbit shifts and the glass's ε∞, which are VASP's.", "check_against_measurements": {"summary": "This method failed its check, against 20 barriers for holes by photoemission on MoS₂ and WS₂ of one or more layers. A change of insulator was 1.31 eV off (root mean square), where 0.5 was allowed and predicting no change gives 1.28. The values were 1.0 eV off, and the worst, one each of TiO₂ and ZnO, 2.5 eV. Three changes of channel on silica were 0.95 eV off, against 0.57. Six conduction edges by internal photoemission were from 0.4 eV too low to 1.4 eV too high. These figures are from before hydrogen was tethered to the anions in the melt. The channel's gap, which the barrier for electrons subtracts, is unchecked, as are the density, the permittivity and the bonds.", "properties": {}}, "caveats": ["The barriers rest on the dipoles of the film's faces, which the potential and the assumed amount of hydrogen set, and the standard errors leave that out. The potential feels no long-range field, and nothing keeps a film unpolarised. So a stack's barriers are for the film's middle, between faces whose own can differ by 2 eV. An insulator that is grown on a sheet may meet it quite differently, and its screening of the sheet's gap isn't included.", "A stack has a gap if r²SCAN gives it over 0.3 eV at its one k-point. The others are averaged in, and the mean is unsound if they are the majority.", "By our own rule, a cell is partly crystallised if its cations' strongest Bragg peak is over half a perfect crystal's. Glassy ones have 0.15 to 0.4 of it, and some lie between.", "The hybrid's gaps of these glasses can miss those of real films by about 2 eV either way. Silica's is 9.9 eV against a measured 8.9 (Afanas'ev and Stesmans, 2000).", "The quick quench leaves defects in some films, such as molecules of water, or silicon with under four anions."], "this_stack": {"electron_barrier_ev": 1.747, "hole_barrier_ev": 0.57, "r2scan_gap_at_one_k_point_ev": 0.735}, "mean_of_all_stacks": {"electron_barrier_ev": null, "hole_barrier_ev": null, "percent_with_a_gap": 25.0}, "partly_crystallised": false, "strongest_bragg_peak_of_the_cations": 0.186, "closest_pair_across_without_hydrogen": {"atoms": "Se–Zn", "angstrom": 2.86}, "hydrogens_on_no_anion": 0, "oxygens_with_two_or_more_hydrogens": 0, "quench_ps": 15.0, "structure_from_learned_potential": {"lattice_angstrom": [[11.46, 0.0, 0.0], [-5.73, 9.924, 0.0], [0.0, 0.0, 27.618]], "sites_fractional": [["Mo", 0.1626, 0.6735, 0.0544], ["Se", 0.8289, 0.3423, 0.9964], ["Se", 0.8271, 0.3374, 0.1149], ["Mo", 0.3285, 0.007, 0.0543], ["Se", 0.9942, 0.6719, 0.9957], ["Se", 0.9974, 0.6741, 0.1152], ["Mo", 0.1607, 0.1721, 0.0555], ["Se", 0.8285, 0.8406, 0.9967], ["Se", 0.8294, 0.8407, 0.1157], ["Mo", 0.3288, 0.5075, 0.055], ["Se", 0.9935, 0.1728, 0.996], ["Se", 0.9939, 0.1724, 0.1156], ["Mo", 0.4954, 0.8392, 0.0544], ["Se", 0.1613, 0.5056, 0.9949], ["Se", 0.1619, 0.5077, 0.1144], ["Mo", 0.496, 0.3393, 0.0555], ["Se", 0.1606, 0.0065, 0.9948], ["Se", 0.1631, 0.0072, 0.1154], ["Mo", 0.662, 0.6728, 0.0561], ["Se", 0.3282, 0.3396, 0.996], ["Se", 0.3285, 0.34, 0.1147], ["Mo", 0.828, 0.0067, 0.0557], ["Se", 0.4968, 0.6726, 0.9949], ["Se", 0.4947, 0.6729, 0.1151], ["Mo", 0.6608, 0.1726, 0.0547], ["Se", 0.3286, 0.8396, 0.9945], ["Se", 0.3287, 0.8399, 0.1131], ["Mo", 0.828, 0.5069, 0.0564], ["Se", 0.4958, 0.1741, 0.9945], ["Se", 0.4944, 0.1716, 0.1147], ["Mo", 0.9965, 0.8406, 0.0556], ["Se", 0.6626, 0.5066, 0.9961], ["Se", 0.6608, 0.5059, 0.1163], ["Mo", 0.9951, 0.3397, 0.0555], ["Se", 0.6624, 0.0065, 0.9948], ["Se", 0.6609, 0.0063, 0.1149], ["O", 0.1665, 0.5237, 0.5898], ["Sr", 0.8993, 0.3363, 0.609], ["Sr", 0.9793, 0.3548, 0.3809], ["O", 0.2267, 0.1508, 0.6877], ["O", 0.3229, 0.0205, 0.345], ["Sr", 0.6591, 0.4944, 0.3892], ["Sr", 0.4225, 0.3731, 0.5106], ["O", 0.8269, 0.6867, 0.9], ["Sr", 0.8956, 0.6699, 0.2319], ["O", 0.8055, 0.8754, 0.8402], ["O", 0.1777, 0.2407, 0.5489], ["Zn", 0.7842, 0.7475, 0.5936], ["O", 0.8163, 0.1764, 0.3358], ["O", 0.3545, 0.8976, 0.2299], ["O", 0.0889, 0.1169, 0.3733], ["Zn", 0.8467, 0.8883, 0.2534], ["Sr", 0.6006, 0.0566, 0.3862], ["O", 0.2498, 0.0027, 0.5369], ["Zn", 0.9266, 0.5831, 0.3316], ["Zn", 0.2075, 0.3728, 0.5988], ["Sr", 0.0444, 0.6453, 0.4505], ["Sr", 0.3479, 0.2607, 0.8796], ["O", 0.5291, 0.1828, 0.7452], ["Sr", 0.4138, 0.6864, 0.5579], ["O", 0.9258, 0.5042, 0.8398], ["O", 0.4311, 0.5743, 0.4768], ["Sr", 0.4501, 0.3481, 0.7532], ["O", 0.0427, 0.9588, 0.2553], ["O", 0.678, 0.5213, 0.4828], ["Zn", 0.3868, 0.8715, 0.6611], ["O", 0.1122, 0.8559, 0.419], ["O", 0.9515, 0.488, 0.7051], ["O", 0.1002, 0.2597, 0.7718], ["O", 0.7991, 0.0245, 0.2354], ["O", 0.8921, 0.4478, 0.2298], ["Zn", 0.4219, 0.1705, 0.392], ["Zn", 0.2992, 0.4689, 0.3102], ["Sr", 0.7446, 0.8021, 0.7526], ["Sr", 0.0342, 0.1881, 0.2729], ["Sr", 0.9178, 0.2514, 0.725], ["O", 0.3943, 0.4381, 0.8286], ["O", 0.7491, 0.7611, 0.6627], ["O", 0.8891, 0.5056, 0.3919], ["Zn", 0.5702, 0.2225, 0.6785], ["O", 0.2898, 0.102, 0.8157], ["Zn", 0.3668, 0.939, 0.511], ["Zn", 0.0795, 0.8691, 0.5547], ["Sr", 0.6773, 0.0002, 0.8581], ["Zn", 0.9957, 0.0751, 0.5539], ["O", 0.7999, 0.0138, 0.7069], ["O", 0.9722, 0.9188, 0.5911], ["O", 0.1144, 0.4171, 0.3118], ["Zn", 0.101, 0.6051, 0.5483], ["Zn", 0.7451, 0.0136, 0.3013], ["Zn", 0.5457, 0.1089, 0.5909], ["O", 0.1296, 0.3451, 0.207], ["O", 0.3523, 0.2814, 0.4244], ["Sr", 0.0513, 0.0284, 0.8105], ["O", 0.5292, 0.2786, 0.2364], ["Sr", 0.5603, 0.8325, 0.2266], ["O", 0.3013, 0.293, 0.2909], ["O", 0.3378, 0.4706, 0.7192], ["Sr", 0.3149, 0.802, 0.3111], ["O", 0.5976, 0.3595, 0.8691], ["Sr", 0.0378, 0.8965, 0.3399], ["O", 0.7925, 0.1688, 0.4472], ["Zn", 0.2863, 0.9561, 0.8492], ["Sr", 0.8082, 0.5831, 0.6859], ["O", 0.0956, 0.1881, 0.8801], ["Zn", 0.9654, 0.6602, 0.8735], ["O", 0.749, 0.5306, 0.3042], ["Sr", 0.3046, 0.1605, 0.6054], ["Zn", 0.2634, 0.2456, 0.3564], ["Zn", 0.2619, 0.4418, 0.7888], ["Zn", 0.816, 0.5472, 0.5311], ["Zn", 0.6377, 0.6775, 0.4839], ["O", 0.4498, 0.7586, 0.6435], ["Sr", 0.6243, 0.5846, 0.8483], ["O", 0.5682, 0.3888, 0.6704], ["Sr", 0.2974, 0.0858, 0.258], ["Sr", 0.711, 0.2977, 0.2917], ["O", 0.9029, 0.4299, 0.5228], ["Sr", 0.5635, 0.7464, 0.3588], ["O", 0.0037, 0.6953, 0.5328], ["Sr", 0.9876, 0.3283, 0.8505], ["Zn", 0.3331, 0.452, 0.4187], ["O", 0.8664, 0.1331, 0.5703], ["Sr", 0.6981, 0.9552, 0.626], ["O", 0.4408, 0.9614, 0.8761], ["O", 0.1731, 0.465, 0.4372], ["O", 0.4311, 0.0559, 0.4495], ["O", 0.0846, 0.3139, 0.6556], ["O", 0.3037, 0.808, 0.7253], ["O", 0.4014, 0.0364, 0.6461], ["O", 0.6845, 0.1685, 0.6456], ["O", 0.0059, 0.8595, 0.7402], ["O", 0.4137, 0.4491, 0.5929], ["O", 0.5556, 0.827, 0.7887], ["O", 0.7655, 0.5658, 0.5961], ["Zn", 0.6939, 0.2925, 0.8965], ["O", 0.0683, 0.7007, 0.2939], ["O", 0.789, 0.2095, 0.9034], ["O", 0.5547, 0.9217, 0.3111], ["O", 0.6613, 0.7654, 0.5506], ["Sr", 0.2793, 0.0087, 0.7325], ["O", 0.6073, 0.2702, 0.3782], ["Zn", 0.189, 0.2867, 0.7057], ["O", 0.7079, 0.7153, 0.2287], ["O", 0.3922, 0.6311, 0.271], ["Sr", 0.1675, 0.0629, 0.46], ["Zn", 0.3746, 0.7271, 0.7784], ["Sr", 0.0627, 0.673, 0.7737], ["Sr", 0.5121, 0.5874, 0.663], ["Sr", 0.8704, 0.0204, 0.4035], ["O", 0.6805, 0.8146, 0.4361], ["O", 0.778, 0.181, 0.797], ["O", 0.5372, 0.2614, 0.5597], ["Sr", 0.1409, 0.5398, 0.2406], ["Sr", 0.5405, 0.4999, 0.2616], ["Sr", 0.7249, 0.3638, 0.7924], ["Sr", 0.606, 0.0209, 0.7406], ["Sr", 0.0112, 0.2921, 0.4978], ["Sr", 0.1934, 0.5615, 0.6852], ["O", 0.2626, 0.73, 0.5036], ["Zn", 0.5852, 0.415, 0.6013], ["O", 0.8074, 0.8852, 0.3283], ["O", 0.3698, 0.7859, 0.3978], ["Sr", 0.7192, 0.9747, 0.5043], ["Sr", 0.6738, 0.275, 0.4786], ["Zn", 0.2943, 0.9036, 0.4087], ["O", 0.2075, 0.5755, 0.7875], ["O", 0.1074, 0.8198, 0.8467], ["O", 0.5254, 0.9671, 0.5489], ["Zn", 0.3234, 0.6579, 0.45], ["O", 0.4431, 0.5049, 0.3605], ["O", 0.6819, 0.5557, 0.7658], ["O", 0.9659, 0.0531, 0.4843], ["Sr", 0.9824, 0.9839, 0.6754], ["H", 0.8734, 0.3899, 0.2021], ["H", 0.3174, 0.8805, 0.1977], ["H", 0.5531, 0.2692, 0.2038], ["H", 0.1872, 0.3339, 0.1846], ["H", 0.4084, 0.9051, 0.9045], ["H", 0.8567, 0.7429, 0.9282], ["H", 0.8357, 0.8342, 0.8641], ["H", 0.0544, 0.1496, 0.9107]]}, "structure_after_r2scan": {"lattice_angstrom": [[11.46, 0.0, 0.0], [-5.73, 9.924, 0.0], [0.0, 0.0, 27.618]], "sites_fractional": [["Mo", 0.13, 0.677, 0.0538], ["Se", 0.7963, 0.3463, 0.9941], ["Se", 0.7932, 0.3422, 0.1134], ["Mo", 0.2944, 0.0114, 0.0529], ["Se", 0.9637, 0.677, 0.9949], ["Se", 0.9637, 0.6787, 0.114], ["Mo", 0.1277, 0.1779, 0.0542], ["Se", 0.7957, 0.8466, 0.9947], ["Se", 0.7966, 0.8467, 0.1149], ["Mo", 0.2959, 0.5116, 0.054], ["Se", 0.9613, 0.1793, 0.9934], ["Se", 0.9624, 0.1784, 0.1152], ["Mo", 0.4636, 0.8459, 0.0534], ["Se", 0.1292, 0.5105, 0.9934], ["Se", 0.1296, 0.511, 0.1142], ["Mo", 0.4638, 0.3458, 0.0534], ["Se", 0.1273, 0.0117, 0.9932], ["Se", 0.1299, 0.0125, 0.1144], ["Mo", 0.6301, 0.6785, 0.0545], ["Se", 0.2953, 0.345, 0.9939], ["Se", 0.2968, 0.3446, 0.1137], ["Mo", 0.7965, 0.0136, 0.054], ["Se", 0.4638, 0.6783, 0.9937], ["Se", 0.4626, 0.6788, 0.1141], ["Mo", 0.6283, 0.1771, 0.0529], ["Se", 0.2954, 0.8438, 0.9931], ["Se", 0.2958, 0.8453, 0.1126], ["Mo", 0.7943, 0.5115, 0.0547], ["Se", 0.462, 0.1782, 0.9927], ["Se", 0.4612, 0.1771, 0.1131], ["Mo", 0.9631, 0.8462, 0.0542], ["Se", 0.6302, 0.5129, 0.9935], ["Se", 0.628, 0.5114, 0.1151], ["Mo", 0.9626, 0.3443, 0.0541], ["Se", 0.6304, 0.0122, 0.9927], ["Se", 0.6294, 0.0126, 0.114], ["O", 0.1729, 0.5248, 0.5918], ["Sr", 0.9031, 0.3269, 0.6072], ["Sr", 0.9887, 0.3526, 0.3805], ["O", 0.2334, 0.1508, 0.6896], ["O", 0.3324, 0.0212, 0.3436], ["Sr", 0.6722, 0.4944, 0.3899], ["Sr", 0.4308, 0.3747, 0.5112], ["O", 0.8243, 0.6887, 0.9038], ["Sr", 0.8998, 0.6634, 0.2329], ["O", 0.8154, 0.8847, 0.8409], ["O", 0.1839, 0.2409, 0.5496], ["Zn", 0.7929, 0.745, 0.5937], ["O", 0.8246, 0.1755, 0.3346], ["O", 0.3736, 0.9054, 0.2286], ["O", 0.0989, 0.1199, 0.3705], ["Zn", 0.8571, 0.8876, 0.2508], ["Sr", 0.6116, 0.0584, 0.3856], ["O", 0.2587, 0.0032, 0.5358], ["Zn", 0.9425, 0.5858, 0.3318], ["Zn", 0.2144, 0.3734, 0.5998], ["Sr", 0.0539, 0.6482, 0.4501], ["Sr", 0.3654, 0.2566, 0.8801], ["O", 0.5368, 0.182, 0.7456], ["Sr", 0.4198, 0.6858, 0.5582], ["O", 0.9132, 0.4845, 0.8524], ["O", 0.4404, 0.5751, 0.4764], ["Sr", 0.4584, 0.3487, 0.7519], ["O", 0.0536, 0.9616, 0.253], ["O", 0.6844, 0.5161, 0.4831], ["Zn", 0.3896, 0.8677, 0.6619], ["O", 0.1202, 0.8574, 0.4171], ["O", 0.9494, 0.484, 0.7169], ["O", 0.1059, 0.26, 0.7736], ["O", 0.8073, 0.0231, 0.234], ["O", 0.898, 0.4443, 0.2263], ["Zn", 0.4307, 0.1717, 0.3912], ["Zn", 0.3057, 0.472, 0.3105], ["Sr", 0.7518, 0.8022, 0.754], ["Sr", 0.0429, 0.1878, 0.271], ["Sr", 0.9229, 0.2479, 0.7258], ["O", 0.4024, 0.4301, 0.8282], ["O", 0.7567, 0.7597, 0.6633], ["O", 0.8996, 0.5046, 0.3913], ["Zn", 0.5756, 0.2189, 0.6783], ["O", 0.2936, 0.0885, 0.819], ["Zn", 0.3743, 0.9368, 0.5102], ["Zn", 0.089, 0.8681, 0.5543], ["Sr", 0.6824, 0.0033, 0.8606], ["Zn", 0.0041, 0.0717, 0.5542], ["O", 0.8073, 0.0113, 0.7082], ["O", 0.9825, 0.9172, 0.5924], ["O", 0.1199, 0.4154, 0.3098], ["Zn", 0.1065, 0.6011, 0.5479], ["Zn", 0.7555, 0.0115, 0.3009], ["Zn", 0.549, 0.1037, 0.5915], ["O", 0.139, 0.3434, 0.2012], ["O", 0.362, 0.2827, 0.4237], ["Sr", 0.0602, 0.0323, 0.8118], ["O", 0.5418, 0.2846, 0.236], ["Sr", 0.5674, 0.8334, 0.2266], ["O", 0.308, 0.2952, 0.2879], ["O", 0.3418, 0.4715, 0.7205], ["Sr", 0.3253, 0.8039, 0.3104], ["O", 0.6145, 0.3634, 0.8685], ["Sr", 0.0509, 0.9005, 0.3377], ["O", 0.8019, 0.167, 0.4464], ["Zn", 0.2834, 0.9415, 0.8531], ["Sr", 0.8148, 0.582, 0.6867], ["O", 0.1131, 0.1902, 0.8829], ["Zn", 0.961, 0.6499, 0.881], ["O", 0.7619, 0.5324, 0.3041], ["Sr", 0.309, 0.1582, 0.6058], ["Zn", 0.2746, 0.2503, 0.3547], ["Zn", 0.2708, 0.4423, 0.7903], ["Zn", 0.824, 0.5446, 0.5315], ["Zn", 0.6476, 0.6758, 0.4844], ["O", 0.4568, 0.7575, 0.6448], ["Sr", 0.6308, 0.5804, 0.8477], ["O", 0.5771, 0.3879, 0.671], ["Sr", 0.3115, 0.0906, 0.2572], ["Sr", 0.7217, 0.2989, 0.2921], ["O", 0.9104, 0.4259, 0.5234], ["Sr", 0.5724, 0.7464, 0.3602], ["O", 0.0106, 0.6936, 0.5322], ["Sr", 0.0011, 0.323, 0.8503], ["Zn", 0.3443, 0.4524, 0.4184], ["O", 0.8721, 0.1268, 0.5703], ["Sr", 0.704, 0.9508, 0.6266], ["O", 0.4325, 0.9275, 0.8759], ["O", 0.1828, 0.4627, 0.4362], ["O", 0.4411, 0.0554, 0.4485], ["O", 0.0889, 0.3152, 0.657], ["O", 0.3045, 0.8012, 0.7269], ["O", 0.405, 0.0335, 0.6472], ["O", 0.6898, 0.1635, 0.6461], ["O", 0.0165, 0.86, 0.7436], ["O", 0.4195, 0.4475, 0.594], ["O", 0.5613, 0.8239, 0.7894], ["O", 0.7747, 0.5636, 0.5968], ["Zn", 0.7428, 0.3265, 0.8925], ["O", 0.0792, 0.6995, 0.2911], ["O", 0.8076, 0.2125, 0.9076], ["O", 0.5647, 0.9187, 0.3107], ["O", 0.669, 0.7632, 0.5512], ["Sr", 0.2869, 0.0071, 0.7339], ["O", 0.6164, 0.27, 0.3765], ["Zn", 0.1945, 0.2867, 0.7065], ["O", 0.7162, 0.7142, 0.2264], ["O", 0.3959, 0.6292, 0.2685], ["Sr", 0.1779, 0.0637, 0.4596], ["Zn", 0.3789, 0.7254, 0.7809], ["Sr", 0.0668, 0.6734, 0.7783], ["Sr", 0.5181, 0.5862, 0.6636], ["Sr", 0.8809, 0.0183, 0.403], ["O", 0.6924, 0.8126, 0.436], ["O", 0.7854, 0.1804, 0.7991], ["O", 0.5419, 0.2582, 0.5607], ["Sr", 0.1459, 0.538, 0.2394], ["Sr", 0.55, 0.5012, 0.2641], ["Sr", 0.7375, 0.3655, 0.7883], ["Sr", 0.613, 0.0184, 0.742], ["Sr", 0.0212, 0.2904, 0.4971], ["Sr", 0.1961, 0.5601, 0.687], ["O", 0.2688, 0.7274, 0.5031], ["Zn", 0.5935, 0.4135, 0.6018], ["O", 0.8173, 0.8833, 0.3269], ["O", 0.3769, 0.7844, 0.3968], ["Sr", 0.7278, 0.9721, 0.5042], ["Sr", 0.6797, 0.2704, 0.4803], ["Zn", 0.3031, 0.9045, 0.4077], ["O", 0.2118, 0.5736, 0.7938], ["O", 0.1027, 0.8064, 0.854], ["O", 0.5324, 0.9641, 0.5487], ["Zn", 0.3309, 0.6566, 0.4497], ["O", 0.4515, 0.5041, 0.3585], ["O", 0.6893, 0.5554, 0.7654], ["O", 0.975, 0.0523, 0.4839], ["Sr", 0.99, 0.9794, 0.6767], ["H", 0.8733, 0.3821, 0.1996], ["H", 0.3266, 0.8826, 0.1981], ["H", 0.5716, 0.2776, 0.204], ["H", 0.2296, 0.3586, 0.2032], ["H", 0.3914, 0.8396, 0.8909], ["H", 0.8686, 0.7683, 0.9237], ["H", 0.8407, 0.8379, 0.8642], ["H", 0.0677, 0.1501, 0.9129]]}, "definitions": "The barrier for holes is the channel's valence edge less the insulator's, and that for electrons is the insulator's conduction edge less the channel's. By our own rule, the glass's valence edge passes over one filled level for every 20 anions, which in oxides usually puts it 0.2 to 0.7 eV under the highest, and with nitrogen can put it further. Its conduction edge passes over up to as many empty levels that are spread over fewer than ten atoms.", "notes_on_the_results": {"why_null": "Most of this design's stacks have no gap, so charge can cross their interfaces and pin the line-up. The mean barriers are left null, as are those of each stack with no gap."}, "run_times": ["r²SCAN and HSE06 on the channel in our DFT code, 2 runs (3 to 12 atoms): 10 to 58 s each on 16 vCPUs (AMD EPYC).", "melt, quench and vibrations of the glass with PET-MAD, 6 runs (114 atoms): 1,550 to 1,658 s each on 4 vCPUs (AMD EPYC).", "r²SCAN relaxation of the glass in our DFT code, 6 runs (114 atoms): 339 to 932 s each on 16 vCPUs (AMD EPYC).", "levels of the glass in our DFT code, once with HSE06 and twice with dielectric-dependent PBE0, 6 runs (114 atoms): 404 to 827 s each on 16 vCPUs (AMD EPYC, Intel Xeon).", "melt and quench of the film with PET-MAD, 16 runs (146 atoms): 1,194 to 2,770 s each on 4 vCPUs (AMD EPYC, Intel Xeon).", "relaxation of the sheet on the film with PET-MAD and D3, 16 runs (182 atoms): 185 to 622 s each on 4 vCPUs (AMD EPYC, Intel Xeon).", "r²SCAN+rVV10 relaxation of the stack in our DFT code, 16 runs (182 atoms): 108 to 421 s each on 16 vCPUs (AMD EPYC, Intel Xeon)."]}